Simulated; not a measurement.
{"formula": "Ca3Ag8Au", "space_group": "R3m", "property": "optical response and colour of a metal", "method": {"name": "r²SCAN", "program": "dft", "known_error": "In our tests on 21 metals, its reflectance near 633 nm missed the measured one by 4 percentage points in the median, but by 19 to 28 in copper, TiN and AuAl₂, and in an earlier test by 38 in VN."}, "notes": ["The spectrum is that of independent particles, without local fields or spin–orbit coupling. The free electrons' damping isn't calculated, but taken as 0.1 eV. The transitions between bands are smeared by 0.1 eV, and their lifetimes, which would smooth peaks and dips, are left out.", "A reflectance is a flat surface's at normal incidence, and the colour is that of its mirror reflection in daylight. They and ε are means over polarisations. The film is free-standing and has that mean ε, and the sunlight is AM1.5G. The sphere is far smaller than the wavelength, and a value for a range is a mean over photon energy.", "r²SCAN puts the filled d bands of Ag too high, so any transitions from them begin too low, in a true metal by some tenths of an eV.", "The lowest plasmon is taken as the first energy at which ε₁ rises through zero with an ε₂ under 2, or under 5 if that zero is sharp. The strongest peak of energy loss can lie far higher. Over 8 eV ε₁ often grazes zero, so the plasmon can be many eV wide, and another zero could have counted. Its energy hasn't been tested against measurement."], "values": {"unscreened_plasma_energy_of_free_electrons_eV": 4.31, "least_unscreened_plasma_energy_over_polarisations_eV": 4.11, "polarisation_of_plasmon_and_onset": "along c", "lowest_plasmon_eV": 8.86, "interband_onset_eV": null, "reflectance_percent": {"450 nm": 60, "550 nm": 73, "633 nm": 77, "650 nm": 78}, "permittivity_at_633_nm": {"ε1": -12, "ε2": 7.1}, "interband_ε2": {"0.5 eV": 107, "0.75 eV": 50, "1 eV": 29, "1.25 eV": 18, "1.5 eV": 10, "2 eV": 6.6, "3 eV": 3.5, "5 eV": 4.0}, "plasmonic_quality_−ε1/ε2_at_633_nm": 1.7, "colour_CIELAB": {"L*": 88, "a*": -1, "b*": 11, "C*": 11}, "sunlight_absorbed_by_an_opaque_piece_percent": 23, "daylight_through_a_10_nm_film_percent": 49, "width_of_hyperbolic_range_eV": 0.0, "absorption_of_a_small_sphere_in_water_um2_per_um3": {"400 to 700 nm": 45, "700 to 1350 nm": 3.0}, "mean_interband_ε2_from_800_to_2500_nm": 37}, "structure": {"cell": {"a": 5.6, "c": 27.651}, "sites": [["Ca", "3a", 0, 0, 0], ["Ca", "3a", 0, 0, 0.1307], ["Ca", "3a", 0, 0, 0.5216], ["Ag", "3a", 0, 0, 0.32], ["Ag", "3a", 0, 0, 0.8202], ["Ag", "9b", 0.1667, 0.8333, 0.403], ["Ag", "9b", 0.1679, 0.8321, 0.9037], ["Au", "3a", 0, 0, 0.6382]], "relaxed_in": "r²SCAN", "starting_structure": "a calculated one from the Alexandria database"}, "ground_state": {"method": "r²SCAN", "program": "dft", "energy_above_hull_meV_per_atom": 70, "magnetic_order": "none"}, "notes_on_the_results": {"notes": ["The free electrons' plasma energy is 4.31 eV (4.1 across c and 4.7 along c). The plasmon is given for light polarised along c, where the crystal conducts best. That polarisation's ε₁ first rises through zero at 3.33 eV, but with an ε₂ of 3.4 that is too damped to count as a plasmon. With such a loss a zero counts only if its width is under a fifth of its energy, and this one's width is 0.92 eV. The lowest zero that is sharp, or has little loss, is the plasmon at 8.86 eV.", "Up to 8 eV, the mean ε₂ of the transitions between bands has a local peak of 5.0 at 3.8 eV. For light polarised along c, the ε₂ of the transitions between bands is already over 1 at 0.3 eV, the lowest energy that is looked at, so no onset is given. A clear window, in which it stays under 1 just above the plasmon, is looked for only where the plasmon lies under 5 eV.", "Between 0.5 and 5 eV, a small sphere of it in water absorbs with its most prominent peak at 3.06 eV, where its cross-section for each volume is 87 μm² per μm³ and ε is −2.3 + 3.1i for the polarisation that absorbs most. The sphere's plasmon needs ε₁ near −3.5 and a small ε₂.", "From 3.33 eV to 3.57 eV, ε₁ is negative for one polarisation and positive for another, and that is the widest of several such stretches. But to count as hyperbolic it has to be larger in size than ε₂ in both, and no such range is 0.05 eV wide. Within that stretch it comes nearest at 3.38 eV, where ε is −0.29 + 3.9i across c and 0.31 + 3.9i along c."]}, "run_times": {"this_property": ["r²SCAN single point with independent-particle optics (12 atoms, 256 k-points, 189 bands, k·p interpolation between the k-points): 5.6 min on 4 vCPUs (Intel Xeon)."]}}